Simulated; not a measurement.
{"formula": "NaBiWMoO8", "space_group": "I-4", "property": "refractive index and optical absorption", "method": {"name": "r²SCAN by independent particles, moved to HSE06's gap, without excitons, local fields, phonons or spin–orbit coupling", "program": "dft", "known_error": "In our tests on 54 crystals with direct gaps over 1.2 eV, it missed the refractive index measured below the gap by 3% on average, while Abbe numbers were about a quarter too high, and absorption near the edge was often only half the measured."}, "notes": ["The onsets share the error of HSE06's gap. In our tests on 35 oxides of early transition metals to which it gave over 4 eV, HSE06's gap was always wider than the measured one, mostly an edge of absorption, by 1.0 eV on average.", "Coordinates of k are in the reciprocal axes of the conventional cell.", "The remaining notes are on the crystal's structure and ground state.", "With spin–orbit coupling a gap in r²SCAN is usually too narrow, so it needn't be nearer the real one than the gap without."], "caution": "Some of these results are doubtful; see the notes after them.", "structure": {"cell": {"a": 5.267, "c": 11.419}, "sites": [["Na", "2a", 0, 0, 0], ["Bi", "2c", 0, 0.5, 0.25], ["W", "2d", 0, 0.5, 0.75], ["Mo", "2b", 0, 0, 0.5], ["O", "8g", 0.1485, 0.237, 0.4128], ["O", "8g", 0.1554, 0.7417, 0.8336]], "relaxed_in": "r²SCAN", "starting_structure": "a calculated one from the Open Quantum Materials Database"}, "values": {"refractive_index_at_long_wavelengths": 2.2, "electronic_permittivity": 4.85, "refractive_index_at_589_nm": 2.28, "refractive_index_at_589_nm_by_polarisation": {"across c": 2.3, "along c": 2.23}, "birefringence_at_long_wavelengths": 0.058, "birefringence_at_589_nm": 0.067, "abbe_number": 22, "onset_of_direct_absorption_at_1_per_μm_eV": 4.43, "onset_above_band_gap_eV": 0.41, "onset_of_direct_absorption_at_10_per_μm_eV": 4.46, "direct_absorption_at_589_nm_per_μm": 0, "efficiency_of_an_ideal_solar_cell_0.5_μm_thick_by_direct_absorption_percent": 0.0}, "ground_state": {"method": "r²SCAN", "program": "dft", "energy_above_hull_meV_per_atom": 1, "magnetic_order": "none"}, "notes_on_the_results": {"notes": ["Every transition is moved up by 0.81 eV, which makes the least direct gap 4.43 eV, as in HSE06. The band gap in HSE06 is 4.02 eV, and without phonons nothing is absorbed between the two.", "The transition across r²SCAN's least direct gap, at the zone-boundary point k = (0.5, 0.5, 0.5), is allowed: its Kane energy 2|p|²/m is 1.09 eV, as a mean over polarisations (1.6 across c and 0.00 along c).", "The polarisations' onsets lie close together: their spread, from where one reaches 1 per μm to where all do, is 0.02 eV.", "Up to 11 eV, the mean ε₂, smoothed by 0.1 eV, has peaks of 4.2 at 4.6 eV, 5.2 at 5.6 eV, 5.6 at 6.5 eV and 6.8 at 8.5 eV.", "Spin–orbit coupling, which is left out, narrows the least direct gap by 0.61 eV, and may move the onsets by as much.", "The remaining notes are on the crystal's structure and ground state.", "Without spin–orbit coupling, a wide gap in r²SCAN of an oxide of Bi is typically within about 10% of the measured edge of absorption."]}, "run_times": {"this_property": ["HSE06 single point with band energies (12 atoms, 32 k-points, bands at 3 k-points): 20 s on 16 vCPUs (Intel Xeon).", "r²SCAN single point with independent-particle optics (12 atoms, 128 k-points, 96 bands, k·p interpolation between the k-points): 69 s on 4 vCPUs (Intel Xeon).", "r²SCAN single point with independent-particle optics (12 atoms, 128 k-points, 1 k-point for the optics, 31 empty bands): 25 s on 4 vCPUs (Intel Xeon).", "Together these used 12 vCPU-minutes."]}}